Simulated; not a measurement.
{"property": "core-level binding energies and their shifts (XPS)", "surface": "Ir(111), with a quarter layer of O in fcc hollows (2×2)", "species": "The face's own top atoms, with nothing added.", "structure_from": "r²SCAN+rVV10 in our DFT code relaxed it.", "series": ["Core levels of metals with adsorbed O, changing the metal, with its usual cover of O"], "slab": "The slab was cut from the bulk crystal, with 4 atomic layers. The lowest 2 are held at the bulk's places. Here its cell has 64 Ir and 4 O in all, on 1.02 nm².", "definition": "A binding energy is the energy that takes one electron out of that atom's core shell, with the other electrons relaxed and the nuclei held, as in the main line of an X-ray photoelectron spectrum (XPS). It counts from the Fermi level. For a shift from a gas, the clean face's work function is added. A shift is this line less the other, so that a positive one is a higher binding energy. Its initial-state part is the change in the depth of the shell's Kohn–Sham level without a hole, and its final-state part is the rest, which is negative where the hole is better screened. Satellites, multiplets and vibrations are left out.", "method": "Plane-wave PAW DFT in VASP 6.6.1, in r²SCAN, RPBE and PBEsol, all on that one structure, with a cutoff of 450 eV, real-space projectors, Gaussian smearing of 0.15 eV, a shifted 3×3 mesh, and the Coulomb kernel cut off across the vacuum. The PAW files are Ir and O. Each energy is the difference of two self-consistent total energies, with and without the hole (ΔSCF). The hole is spherical and has no spin, and the rest of the core is frozen. The runs have no spin. The electron goes to the Fermi level. Our own classical correction, for a charge and its mirror image with the calculated dipole, takes out the repulsion of the hole's periodic images. Charges are Bader's, from critic2, and count the hole's own. They're only a rough guide to a shift, since a hole makes its atom's basin swell, and the border between two atoms of one element moves easily. A bond here is a distance within about 0.4 Å of the sum of two covalent radii.", "scale": "The calculation gives only differences, so each functional is made to match one measured line of each element, which no shift depends on: O 1s at 539.9 eV in H2O gas (as given by Ozaki et al., 2016); Ir 4f7/2 at 60.8 eV from the Fermi level in iridium (as given by the X-Ray Data Booklet).", "known_errors": "Our lab check was on faces of metals, clean and with atoms or small molecules. r²SCAN missed 19 measured shifts of the substrate's own top atoms by 0.07 eV on average, or 20% of their mean size (RPBE by 0.06 eV and PBEsol by 0.06 eV), and by 0.1 at most, and had the right sign in 15 of the 15 of 0.2 eV or more. It missed 34 binding energies by 0.20 eV on average, or 0.05% (RPBE by 0.26 eV and PBEsol by 0.27 eV), and by 0.7 at most. In a change of those from one species or surface to another it missed by 0.29 eV, or 23% of the changes' mean size. That met our own marks. On the molecules by which we chose the PAW files, r²SCAN's shifts differed on average from those of all-electron PySCF, whose whole core relaxes, by 0.03 eV for O (2%; 8 molecules; 0.05 eV in the final-state part alone). No all-electron calculation has tested the frozen core of Ir. In tests on Al, Cu or Ru, a line moved by 0.02 eV on average and 0.07 at most with the holes twice as far apart, at the same coverage (6 holes, in PBEsol); by 0.01 eV on average and 0.02 at most with a finer k-mesh (6 holes, in PBEsol); by 0.04 eV on average and 0.14 at most with a cutoff of 600 eV and exact projectors (6 holes, in r²SCAN). At the top of a tall species the holes' distance moved one by 0.11 eV. No thicker slab of a metal was tested. A line also depends on its structure: bonds 0.02 Å shorter moved one molecule's Hf 4f by 0.22 eV.", "substrate": {"about": "Its own lines are of a hole in a supercell of 64 atoms of the bulk crystal, at the slab's calculated lattice. The scales' crystals have lattices of their own, so even a pure metal's line can differ a little from the one that sets its scale.", "binding_energy_eV": {"Ir 4f7/2": {"r²SCAN": 60.81, "RPBE": 60.81, "PBEsol": 60.81}}, "clean_face's_work_function_eV": {"r²SCAN": 5.71, "RPBE": 5.47, "PBEsol": 5.73}}, "lines": [{"line": "O 1s", "atom": "O1", "which_is": "O bonded to 3 Ir", "atoms_like_it_with_itself": 4, "bond_lengths_ang": {"Ir": [2.02, 2.02, 2.03]}, "height_over_the_clean_face's_outermost_heavy_atom_ang": 0.0, "binding_energy_eV": {"r²SCAN": 530.22, "RPBE": 530.38, "PBEsol": 530.59}, "in_r²SCAN": {"bader_charge_without_and_with_the_hole_e": [-0.79, -0.62], "correction_for_the_hole's_images_already_included_eV": 0.0}}, {"line": "Ir 4f7/2", "atom": "Ir2", "which_is": "Ir bonded to O and 9 Ir", "atoms_like_it_with_itself": 12, "bond_lengths_ang": {"O": [2.02], "Ir": "2.58 to 2.84"}, "height_over_the_clean_face's_outermost_heavy_atom_ang": -1.2, "binding_energy_eV": {"r²SCAN": 60.71, "RPBE": 60.7, "PBEsol": 60.71}, "shifts": [{"from": "the substrate's own line", "eV": {"r²SCAN": -0.1, "RPBE": -0.1, "PBEsol": -0.1}, "initial-state_part_in_r²SCAN_eV": -0.12, "final-state_part_in_r²SCAN_eV": 0.02}], "in_r²SCAN": {"bader_charge_without_and_with_the_hole_e": [0.22, 0.05], "correction_for_the_hole's_images_already_included_eV": 0.0}}, {"line": "Ir 4f7/2", "atom": "Ir3", "which_is": "Ir bonded to 9 Ir", "atoms_like_it_with_itself": 4, "bond_lengths_ang": {"Ir": "2.68 to 2.71"}, "height_over_the_clean_face's_outermost_heavy_atom_ang": -1.3, "binding_energy_eV": {"r²SCAN": 60.08, "RPBE": 60.1, "PBEsol": 60.12}, "shifts": [{"from": "the substrate's own line", "eV": {"r²SCAN": -0.73, "RPBE": -0.71, "PBEsol": -0.69}, "initial-state_part_in_r²SCAN_eV": -0.71, "final-state_part_in_r²SCAN_eV": -0.02}], "in_r²SCAN": {"bader_charge_without_and_with_the_hole_e": [-0.05, -0.21], "correction_for_the_hole's_images_already_included_eV": 0.0}}, {"line": "Ir 4f7/2", "atom": "Ir4", "which_is": "Ir bonded to 12 Ir", "atoms_like_it_with_itself": 16, "bond_lengths_ang": {"Ir": "2.67 to 2.77"}, "height_over_the_clean_face's_outermost_heavy_atom_ang": -3.4, "binding_energy_eV": {"r²SCAN": 60.88, "RPBE": 60.88, "PBEsol": 60.88}, "shifts": [{"from": "the substrate's own line", "eV": {"r²SCAN": 0.07, "RPBE": 0.07, "PBEsol": 0.08}, "initial-state_part_in_r²SCAN_eV": 0.07, "final-state_part_in_r²SCAN_eV": 0.0}], "in_r²SCAN": {"bader_charge_without_and_with_the_hole_e": [0.06, -0.11], "range_of_the_like_atoms'_initial-state_shifts_from_this_one_eV": [-0.16, 0.01], "correction_for_the_hole's_images_already_included_eV": 0.0}}], "agreement_of_the_functionals": {"shifts_whose_sign_they_agree_on": 1, "shifts_whose_sign_they_disagree_on": 0, "other_shifts_within_0.1_eV_of_zero_in_one_or_more": 2, "their_mean_span": "0.02 eV, or 6% of the shifts' mean size"}, "structure": {"about": "In Å, with z along the outward normal. The atoms with lines are numbered, and the slab's nearest atoms follow.", "cell_ang": [[10.844, 0.0, 0.0], [-5.422, 9.391, 0.0], [0.0, 0.0, 18.0]], "atoms": ["O1 0.00 0.00 0.00", "Ir2 -2.71 3.06 -1.19", "Ir3 0.00 3.13 -1.27", "Ir4 -6.78 3.91 -3.44", "Ir 0.00 -1.64 -1.19", "Ir 1.42 0.82 -1.19", "O -2.71 4.69 0.00", "Ir -1.42 0.82 -1.19", "Ir -4.00 0.82 -1.19", "Ir -6.78 2.35 -5.61", "Ir -5.42 4.70 -5.61", "Ir -8.14 4.70 -5.61", "Ir 1.35 3.91 -3.45", "Ir 0.00 1.57 -3.45", "Ir -1.36 3.91 -3.44", "Ir -5.42 3.13 -1.27", "Ir -2.72 1.57 -3.43", "Ir -5.43 1.57 -3.45", "Ir -8.14 1.57 -3.43", "Ir -4.07 3.91 -3.45", "Ir -5.43 6.26 -3.43", "Ir 2.71 3.06 -1.19", "Ir 1.29 5.51 -1.19", "Ir -1.29 5.51 -1.19", "Ir -8.14 6.26 -3.45", "Ir -6.71 5.51 -1.19", "Ir -4.13 5.51 -1.19", "O 2.71 4.69 0.00"]}, "run_times": ["the ground state of a slab in VASP, in PBEsol and then RPBE and then r²SCAN (68 atoms): 3,278 s on 16 vCPUs (AMD EPYC).", "a core hole of a slab in VASP, in PBEsol and then RPBE and then r²SCAN, 4 runs (68 atoms): 1,623 to 5,114 s each on 16 vCPUs (AMD EPYC, Intel Xeon).", "the ground state of a crystal in VASP, in PBEsol and then RPBE and then r²SCAN (64 atoms): 3,135 s on 16 vCPUs (AMD EPYC).", "a core hole of a crystal in VASP, in PBEsol and then RPBE and then r²SCAN (64 atoms): 2,393 s on 16 vCPUs (AMD EPYC)."]}